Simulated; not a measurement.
{"material": "ZrO2 with Ge on 6.25% of the cation sites, as a (111) film at -1% biaxial strain", "series": ["Fluorite oxides with 2 Ge on cation sites, in a cell of 32 formula units, as a (111) film at -1% strain: the host changes", "ZrO2 with 2 X on cation sites, in a cell of 32 formula units, as a (111) film at -1% strain: the element X changes", "ZrO2 with 2 Ge on cation sites, in a cell of 32 formula units, as a (111) film: the strain changes"], "method": "Plane-wave PAW DFT in our DFT code, with static nuclei, in a neutral periodic cell of 32 formula units, Zr30Ge2O64. Structures were searched with the learned potential PET-MAD, which also proposed the steps, and relaxed on r²SCAN+rVV10's forces at the k-point (¼, ¼, ¼). Values in r²SCAN, PBEsol and LDA are each relaxed again in that functional, on its own lattice, and HSE06's are single points on the r²SCAN+rVV10 structures. Energies, gaps and charges are taken on four k-points that include Γ, after a search for lower electronic states, which also tries spin in the main method, and in the others if the gap is narrow. A gap is between the last filled and the first empty level there, a defect's included. The smooth cutoff is centred at 570 eV, or 510 eV in HSE06. The film is a bulk cell with no surfaces, whose plane is held at this strain from the same composition's stress-free polar phase (positive is tensile). It can stretch and shear out of that plane. The polar phase's long axis is a, its polar and spacer layers alternate along b, and its polar axis is c. Space groups are those of the pure oxides. The starting state was tested for a plateau by relaxing its atoms further, towards 0.001 eV/Å, and then its cell if they moved, and any fall of over 0.5 meV per formula unit was kept. The reversed states and any minimum on a route weren't tested so. The cations are in one fixed quasi-random arrangement. Coordinations are Hoppe's effective ones, with their weighted bond lengths. The dopants' and vacancies' sites aren't searched again in the reversed state, so it can differ in energy. Uniform reversal is a climbing elastic band on which the rows of anions along c are held in step, as is the ions' net shift along a and b. The atoms are otherwise free. A barrier is its top over the starting state. That top wasn't tested for a second unstable direction, so a lower way may lie beside it. The polarisation is half the charge that a reversal moves along c, by Berry phases. Those phases, and the images' and the reversed state's energies, are at (¼, ¼, ¼). The steepest slope is the field along c at which the band's own path would run downhill throughout. Nothing is relaxed in a field, so it only estimates the intrinsic coercive field. Real films switch by nuclei and moving walls, at lower fields. The free path holds no atoms, and its barrier depends on the cell's size. It was searched with PET-MAD, on which its way between the saddles rests. The other methods have only the saddle that is highest in the main one.", "known_errors": ["The checks against measurements give mean differences, for r²SCAN+rVV10 unless another method is named. Our marks were set beforehand. A value's is in brackets, and changes between compositions or stresses have to be within 50% of their size, with 80% going the right way.", "The polarisation by the tetragonal route, against spontaneous ones inferred from Y-doped HfO2 films: 12% off on 3 values (mark 20%). This met our marks.", "That polarisation, against √3 times the remanent one of (111) HfO2 films with Ce, Y or Zr: 2.1 times as large on 5 values (mark 20%); the changes are 46% off; 2 of 2 go the right way. This missed our marks. A remanent value counts only the part of a film that is polar and switches.", "The steepest slope of a uniform reversal's energy against its polarisation, on the route where it's least, against the coercive fields along c of (111) HfO2 films with Ce, Y or Zr: 7.7 times as large on 5 values (mark 50%). This missed our marks. Films switch by nuclei and moving walls.", "Barriers have no measured values. Other dopants weren't checked, nor the effects of vacancies or strain.", "VASP's r²SCAN+rVV10 differs by 4% on 22 barriers (of 74 meV per formula unit on average).", "In undoped crystals, on 24 barriers (of 106 meV per formula unit on average), the differences from the RPA are 5% for r²SCAN+rVV10, 7% for r²SCAN, 5% for PBEsol, 9% for LDA and 12% for HSE06.", "The free path is searched twice, the second time harder, and the lower sound one is kept. ", "Our DFT code warns that the Berry phases' mesh is coarse, but 2×2×4 k-points changed 15 polarisations by 0.3% at most.", "Another quasi-random arrangement of the dopants changed 48 uniform barriers by 11% on average, and 37 meV per formula unit at most."], "doubts": ["Some of these results are doubtful; see the notes after them."], "starting_state": {"r²SCAN+rVV10": {"a_b_c_A": [5.283, 5.017, 5.047], "angles_deg": [89.4, 89.2, 89.3], "volume_per_cation_site_A3": 33.43, "by_element": {"Ge": {"coordination": 5.4, "bond_A": 1.904, "bader_charge_e": 2.52}, "Zr": {"coordination": 6.5, "bond_A": 2.129, "bader_charge_e": 2.69}, "O": {"coordination": 3.2, "bond_A": 2.109, "bader_charge_e": -1.34}}, "mean_anion_shifts_from_fluorite_A": {"tetragonal_along_a": 0.383, "polar_along_c": 0.244, "antipolar_along_c": 0.265}, "mean_stress_in_the_plane_GPa": -4.1}, "gap_eV": {"r²SCAN+rVV10": 4.31, "HSE06": 5.44}}, "uniform_reversal": {"by the tetragonal structure": {"motion": "The threefold oxygens go back through their fluorite sites, and the same layers end polar.", "barrier_meV_per_formula_unit": {"r²SCAN+rVV10": 13.2, "r²SCAN": 12.3, "PBEsol": 14.0, "LDA": 13.7, "HSE06": 11.6}, "polarisation_uC_per_cm2": {"r²SCAN+rVV10": 45.4, "r²SCAN": 42.4, "PBEsol": 47.0, "LDA": 49.9}, "steepest_slope_as_a_field_there_and_back_MV_per_cm": {"r²SCAN+rVV10": [10.1, 9.0], "r²SCAN": [9.6, 8.0], "PBEsol": [8.9, 7.9], "LDA": [11.8, 11.9]}, "reversed_state's_energy_meV_per_formula_unit": {"r²SCAN+rVV10": 4.3, "r²SCAN": 4.8, "PBEsol": 3.4, "LDA": 3.1}, "r²SCAN+rVV10": {"tetragonal_minimum": "yes", "note": "A structure on the way lies below both polar states, so they're only metastable against it.", "polarisation_normal_to_the_film_uC_per_cm2": 26.9, "anions'_mean_travel_against_the_cations_A": 0.487, "effective_charge_of_an_anion_over_that_travel_e": -1.95, "images": {"charge_switched_uC_per_cm2": [0.0, 7.0, 16.0, 21.1, 27.7, 35.9, 45.3, 54.6, 63.1, 70.1, 75.1, 84.3, 90.9], "energy_meV_per_formula_unit": [0.0, 4.3, 9.4, 6.8, -2.9, -17.8, -25.5, -16.6, 0.6, 11.4, 13.7, 8.3, 4.3], "largest_force_left_eV_per_A": 0.04}}, "top": {"r²SCAN+rVV10": {"a_b_c_A": [5.274, 5.053, 5.073], "angles_deg": [88.7, 89.1, 89.0], "volume_per_cation_site_A3": 33.78, "by_element": {"Ge": {"coordination": 4.6, "bond_A": 1.858, "bader_charge_e": 2.5}, "Zr": {"coordination": 6.3, "bond_A": 2.125, "bader_charge_e": 2.69}, "O": {"coordination": 3.0, "bond_A": 2.1, "bader_charge_e": -1.34}}, "mean_anion_shifts_from_fluorite_A": {"tetragonal_along_a": 0.354, "polar_along_c": -0.155, "antipolar_along_c": -0.149}, "mean_stress_in_the_plane_GPa": -1.7}, "gap_eV": {"r²SCAN+rVV10": 4.48, "HSE06": 5.61}}}, "with the layers changing roles": {"motion": "The spacer layers turn polar as the polar ones turn into spacers. Halfway is the Pbcn structure, or the tetragonal one where the antipolar shift vanishes.", "barrier_meV_per_formula_unit": {"r²SCAN+rVV10": 13.9, "r²SCAN": 12.6, "PBEsol": 15.7, "LDA": 14.9, "HSE06": 13.1}, "polarisation_uC_per_cm2": {"r²SCAN+rVV10": 45.4, "r²SCAN": 42.3, "PBEsol": 47.1, "LDA": 50.2}, "steepest_slope_as_a_field_there_and_back_MV_per_cm": {"r²SCAN+rVV10": [5.7, 5.8], "r²SCAN": [5.1, 5.1], "PBEsol": [5.5, 5.5], "LDA": [7.4, 7.4]}, "reversed_state's_energy_meV_per_formula_unit": {"r²SCAN+rVV10": 0.0, "r²SCAN": 0.0, "PBEsol": 0.0, "LDA": 0.0}, "antipolar_shift_near_halfway_A": {"r²SCAN+rVV10": 0.02, "r²SCAN": 0.01, "PBEsol": 0.02, "LDA": 0.02}, "r²SCAN+rVV10": {"note": "A structure on the way lies below both polar states, so they're only metastable against it.", "polarisation_normal_to_the_film_uC_per_cm2": 26.9, "anions'_mean_travel_against_the_cations_A": 0.488, "effective_charge_of_an_anion_over_that_travel_e": -1.94, "images": {"charge_switched_uC_per_cm2": [0.0, 7.0, 13.9, 20.4, 27.2, 34.7, 42.3, 52.8, 62.0, 70.5, 76.7, 83.6, 90.8], "energy_meV_per_formula_unit": [0.0, 4.1, 11.1, 14.0, 10.4, 1.7, -4.9, 8.6, 14.0, 11.3, 4.4, 0.0], "largest_force_left_eV_per_A": 0.04}}, "top": {"r²SCAN+rVV10": {"a_b_c_A": [5.276, 5.044, 5.057], "angles_deg": [89.0, 89.2, 89.1], "volume_per_cation_site_A3": 33.63, "by_element": {"Ge": {"coordination": 4.6, "bond_A": 1.857, "bader_charge_e": 2.51}, "Zr": {"coordination": 6.2, "bond_A": 2.122, "bader_charge_e": 2.69}, "O": {"coordination": 3.0, "bond_A": 2.098, "bader_charge_e": -1.34}}, "mean_anion_shifts_from_fluorite_A": {"tetragonal_along_a": 0.347, "polar_along_c": 0.129, "antipolar_along_c": 0.132}, "mean_stress_in_the_plane_GPa": -2.9}, "gap_eV": {"r²SCAN+rVV10": 4.53, "HSE06": 5.66}}}, "across the cation planes": {"motion": "The threefold oxygens go on through a plane of cations, by the Pbcm structure. That moves charge the opposite way to the other two routes.", "barrier_meV_per_formula_unit": {"r²SCAN+rVV10": 133.5, "r²SCAN": 151.7, "PBEsol": 133.8, "LDA": 125.6, "HSE06": 174.2}, "polarisation_uC_per_cm2": {"r²SCAN+rVV10": 76.0, "r²SCAN": 78.3, "PBEsol": 75.1, "LDA": 74.3}, "steepest_slope_as_a_field_there_and_back_MV_per_cm": {"r²SCAN+rVV10": [15.9, 16.3], "r²SCAN": [16.9, 17.6], "PBEsol": [15.8, 16.3], "LDA": [15.8, 16.1]}, "reversed_state's_energy_meV_per_formula_unit": {"r²SCAN+rVV10": -5.6, "r²SCAN": -5.2, "PBEsol": -5.6, "LDA": -5.9}, "r²SCAN+rVV10": {"polarisation_normal_to_the_film_uC_per_cm2": 45.0, "anions'_mean_travel_against_the_cations_A": 0.78, "effective_charge_of_an_anion_over_that_travel_e": -2.03, "images": {"charge_switched_uC_per_cm2": [0.0, 8.6, 19.2, 34.2, 53.4, 75.6, 97.9, 116.6, 132.3, 143.3, 152.0], "energy_meV_per_formula_unit": [0.0, 7.1, 35.3, 77.9, 112.5, 133.4, 112.9, 78.2, 32.4, 2.3, -5.6], "largest_force_left_eV_per_A": 0.04}}, "top": {"r²SCAN+rVV10": {"a_b_c_A": [5.264, 4.976, 4.994], "angles_deg": [90.5, 90.0, 89.9], "volume_per_cation_site_A3": 32.7, "by_element": {"Ge": {"coordination": 5.7, "bond_A": 1.945, "bader_charge_e": 2.48}, "Zr": {"coordination": 6.2, "bond_A": 2.128, "bader_charge_e": 2.67}, "O": {"coordination": 3.0, "bond_A": 2.099, "bader_charge_e": -1.33}}, "mean_anion_shifts_from_fluorite_A": {"tetragonal_along_a": 0.366, "polar_along_c": 0.624, "antipolar_along_c": 0.624}, "mean_stress_in_the_plane_GPa": -0.1}, "gap_eV": {"r²SCAN+rVV10": 4.06, "HSE06": 5.18}}}}, "easiest_uniform_route": {"r²SCAN+rVV10": "by the tetragonal structure or with the layers changing roles (within 2 meV)", "r²SCAN": "by the tetragonal structure or with the layers changing roles (within 2 meV)", "PBEsol": "by the tetragonal structure or with the layers changing roles (within 2 meV)", "LDA": "by the tetragonal structure or with the layers changing roles (within 2 meV)", "HSE06": "by the tetragonal structure or with the layers changing roles (within 2 meV)"}, "lowest_free_path_found": {"search": "PET-MAD relaxed 14 paths, towards 3 reversed states. The one that was kept, by its r²SCAN+rVV10 top, began as the route with the layers changing roles, taken as a moving front. It has 2 high summits in PET-MAD, of which r²SCAN+rVV10 refined 1.", "barrier_meV_per_formula_unit": {"r²SCAN+rVV10": 2.1, "r²SCAN": 1.4, "PBEsol": 2.5, "LDA": 3.2, "HSE06": 0.6}, "PET-MAD": {"deepest_well_on_the_way_under_both_polar_states_meV_per_formula_unit": 24}, "r²SCAN+rVV10": {"barrier_eV_per_cell": 0.07, "barrier_over_the_lowest_uniform_one": 0.16, "rows_of_oxygen_at_the_top": {"under a fifth of the way": 0, "on their way": 1, "over four fifths of the way": 15}}, "top": {"r²SCAN+rVV10": {"a_b_c_A": [5.291, 5.021, 5.054], "angles_deg": [89.3, 89.1, 89.1], "volume_per_cation_site_A3": 33.55, "by_element": {"Ge": {"coordination": 5.1, "bond_A": 1.882, "bader_charge_e": 2.53}, "Zr": {"coordination": 6.5, "bond_A": 2.128, "bader_charge_e": 2.69}, "O": {"coordination": 3.2, "bond_A": 2.106, "bader_charge_e": -1.34}}, "mean_anion_shifts_from_fluorite_A": {"tetragonal_along_a": 0.38, "polar_along_c": -0.218, "antipolar_along_c": 0.242}, "mean_stress_in_the_plane_GPa": -3.7}, "gap_eV": {"r²SCAN+rVV10": 4.36, "HSE06": 5.5}}}, "changes": {"from": "ZrO2 with Ge on 6.25% of the cation sites, as a (111) film at 0% biaxial strain", "the barrier to uniform reversal by the tetragonal structure, in meV per formula unit": {"r²SCAN+rVV10": -6.0, "r²SCAN": -5.3, "PBEsol": -6.8, "LDA": -6.9, "HSE06": -5.7, "methods_agree_on_the_sign": "yes"}, "the barrier to uniform reversal with the layers changing roles, in meV per formula unit": {"r²SCAN+rVV10": -2.0, "r²SCAN": -2.5, "PBEsol": -2.5, "HSE06": -3.3, "methods_agree_on_the_sign": "too close to tell"}, "the barrier to uniform reversal across the cation planes, in meV per formula unit": {"r²SCAN+rVV10": -17.1, "r²SCAN": -16.5, "PBEsol": -15.3, "LDA": -16.8, "HSE06": -16.4, "methods_agree_on_the_sign": "yes"}, "the barrier on the lowest free path found, in meV per formula unit": {"r²SCAN+rVV10": -4.1, "r²SCAN": -4.5, "PBEsol": -6.7, "LDA": -3.9, "HSE06": -5.3, "methods_agree_on_the_sign": "yes", "note": "The other case's record lists a doubt on this."}, "the polarisation that reverses by the tetragonal structure, in μC/cm²": {"r²SCAN+rVV10": 1.8, "r²SCAN": 1.8, "PBEsol": 1.8, "LDA": 1.8, "methods_agree_on_the_sign": "yes"}, "the polarisation that reverses across the cation planes, in μC/cm²": {"r²SCAN+rVV10": -1.0, "r²SCAN": -0.8, "PBEsol": -0.8, "LDA": -0.9, "methods_agree_on_the_sign": "yes"}}, "r²SCAN+rVV10_structure_at_the_top_by_the_tetragonal_structure": {"cell_A": [[10.548, 0.122, 0.109], [0.062, 10.106, 0.109], [0.062, 0.122, 10.145]], "fractional_positions": {"Ge": "0.9840 0.9872 0.0221; 0.2690 0.5015 0.2800", "Zr": "0.9910 0.0083 0.5232; 0.0089 0.2445 0.2634; 0.0085 0.2328 0.7834; 0.9829 0.4974 0.0216; 0.9887 0.5033 0.5212; 0.0072 0.7503 0.2739; 0.0132 0.7414 0.7791; 0.2661 0.0133 0.2799; 0.2570 0.0011 0.7831; 0.2509 0.2583 0.0323; 0.2360 0.2524 0.5302; 0.2569 0.5045 0.7829; 0.2476 0.7458 0.0327; 0.2333 0.7478 0.5235; 0.4905 0.0054 0.0249; 0.4846 0.0079 0.5301; 0.5152 0.2466 0.2790; 0.5016 0.2471 0.7768; 0.4943 0.5106 0.0258; 0.4851 0.5048 0.5230; 0.5118 0.7484 0.2747; 0.5063 0.7438 0.7724; 0.7632 0.0031 0.2758; 0.7569 0.0080 0.7761; 0.7388 0.2500 0.0177; 0.7391 0.2450 0.5266; 0.7623 0.5047 0.2786; 0.7599 0.5095 0.7728; 0.7448 0.7494 0.0252; 0.7421 0.7492 0.5285", "O": "0.1638 0.1370 0.1647; 0.1062 0.1327 0.4068; 0.1408 0.1142 0.6582; 0.0934 0.0898 0.9172; 0.0854 0.3593 0.1130; 0.1706 0.3883 0.3728; 0.0745 0.3508 0.6201; 0.1644 0.3422 0.8648; 0.1653 0.6197 0.1800; 0.0877 0.6443 0.4213; 0.1427 0.6138 0.6587; 0.1098 0.6069 0.9124; 0.0819 0.8633 0.1053; 0.1644 0.8694 0.3664; 0.0774 0.8554 0.6189; 0.1763 0.8366 0.8581; 0.4063 0.1431 0.1488; 0.3581 0.1407 0.4033; 0.3878 0.1389 0.6532; 0.3502 0.1318 0.9036; 0.3282 0.4139 0.1351; 0.4172 0.3954 0.3696; 0.3288 0.3958 0.6276; 0.4072 0.3851 0.8896; 0.4088 0.6534 0.1364; 0.3398 0.6253 0.3873; 0.3904 0.6407 0.6423; 0.3582 0.6330 0.8966; 0.3313 0.9027 0.1202; 0.4185 0.8913 0.3755; 0.3258 0.8991 0.6188; 0.4196 0.8933 0.8720; 0.6560 0.1183 0.1480; 0.6083 0.1103 0.4006; 0.6386 0.1142 0.6506; 0.6025 0.1187 0.8992; 0.5821 0.3580 0.1196; 0.6686 0.3543 0.3693; 0.5740 0.3525 0.6166; 0.6595 0.3613 0.8665; 0.6520 0.6131 0.1441; 0.6011 0.6122 0.3954; 0.6405 0.6141 0.6454; 0.6086 0.6168 0.8947; 0.5893 0.8625 0.1246; 0.6707 0.8533 0.3696; 0.5808 0.8574 0.6210; 0.6675 0.8585 0.8724; 0.9181 0.1107 0.1361; 0.8561 0.1407 0.3887; 0.8914 0.1388 0.6442; 0.8496 0.1398 0.8901; 0.8364 0.3775 0.1285; 0.9226 0.3969 0.3659; 0.8216 0.4003 0.6126; 0.9108 0.3905 0.8695; 0.9020 0.6275 0.1503; 0.8491 0.6367 0.3975; 0.8938 0.6366 0.6506; 0.8583 0.6364 0.8978; 0.8408 0.8824 0.1287; 0.9170 0.8956 0.3771; 0.8310 0.8956 0.6261; 0.9202 0.8954 0.8854"}}, "notes_on_the_results": {"doubts": ["In r²SCAN+rVV10 the band by the tetragonal structure passes through a structure 26 meV per formula unit below both polar states. The barrier that is given counts from the start, and the climb out of that structure is larger.", "In PET-MAD the free path passes through a structure 24 meV per formula unit below both polar states. The barrier that is given counts from the start, and the climb out of that structure is larger."]}, "run_times": ["tighter r²SCAN+rVV10 relaxations of the phases in our DFT code, 6 runs (96 atoms): 43 to 106 s each on 8 vCPUs (AMD EPYC, Intel Xeon).", "one route's r²SCAN+rVV10 relaxations and elastic bands in our DFT code, with starts and steps from PET-MAD, 3 runs (96 atoms): 800 to 1,303 s each on 8 vCPUs (AMD EPYC, Intel Xeon).", "a search for paths with PET-MAD, and its r²SCAN+rVV10 saddles in our DFT code, 2 runs (96 atoms): 761 to 1,324 s each on 16 vCPUs (AMD EPYC).", "r²SCAN+rVV10 single points in our DFT code, with a search for lower electronic states and Bader charges (96 atoms): 2,273 s on 8 vCPUs (Intel Xeon).", "the phases, bands and saddle relaxed again in r²SCAN, in our DFT code, with steps from PET-MAD (96 atoms): 3,572 s on 8 vCPUs (Intel Xeon).", "tighter r²SCAN relaxations of the phases in our DFT code (96 atoms): 175 s on 8 vCPUs (Intel Xeon).", "r²SCAN single points in our DFT code, with a search for lower electronic states (96 atoms): 1,978 s on 8 vCPUs (Intel Xeon).", "the phases, bands and saddle relaxed again in PBEsol, in our DFT code, with steps from PET-MAD (96 atoms): 869 s on 8 vCPUs (Intel Xeon).", "tighter PBEsol relaxations of the phases in our DFT code (96 atoms): 146 s on 8 vCPUs (Intel Xeon).", "PBEsol single points in our DFT code, with a search for lower electronic states (96 atoms): 275 s on 8 vCPUs (Intel Xeon).", "the phases, bands and saddle relaxed again in LDA, in our DFT code, with steps from PET-MAD (96 atoms): 3,490 s on 8 vCPUs (Intel Xeon).", "tighter LDA relaxations of the phases in our DFT code (96 atoms): 158 s on 8 vCPUs (AMD EPYC).", "LDA single points in our DFT code, with a search for lower electronic states (96 atoms): 110 s on 8 vCPUs (AMD EPYC).", "HSE06 single points in our DFT code, with a search for lower electronic states (96 atoms): 4,092 s on 16 vCPUs (Intel Xeon).", "r²SCAN+rVV10 single points in our DFT code, with a search for lower electronic states and Berry phases (96 atoms): 3,474 s on 8 vCPUs (Intel Xeon).", "r²SCAN single points in our DFT code, with a search for lower electronic states and Berry phases (96 atoms): 1,556 s on 8 vCPUs (Intel Xeon).", "PBEsol single points in our DFT code, with a search for lower electronic states and Berry phases (96 atoms): 384 s on 8 vCPUs (Intel Xeon).", "LDA single points in our DFT code, with a search for lower electronic states and Berry phases (96 atoms): 421 s on 8 vCPUs (Intel Xeon)."]}